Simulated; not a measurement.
{"step": "MoH2Cp2* → MoH2(cyclo[CCHCHCHCH])(Cp)* + H*", "abbreviations": {"Cp": "cyclopentadienyl, C5H5"}, "face": "β-Mo₂N(001)", "about": "Part of a network of reactions for the thermal atomic layer deposition of Mo2N on itself. The slab was cut from the crystal at rev-vdW-DF2's lattice (a = 4.244, c = 7.987 Å), and is 10.3 Å thick, with its lowest 67% of atoms held and Mo and N outermost. In rev-vdW-DF2 it had the lowest surface energy of 12 endings with the film's own formula, of 8 low-index faces that aren't polar, each in its smallest cell. In rev-vdW-DF2's tests of this slab with Cl, CO and an adatom, a finer k-mesh than the energies' moved an energy of adsorption by up to 0.03 eV (1.3%), a wider cell (where the site was the same) by 0.01 eV (0.4%), and more held layers by 0.01 eV (0.6%), where the percentages are of those energies' mean size. In rev-vdW-DF2 3.5% of the bulk crystal's phonon modes are imaginary, down to 125i cm⁻¹, so it may distort, though this slab didn't. By that functional's static energies this ending would take up more N wherever the film is stable, so a lone fragment here binds to a face that would probably be partly covered. Vibrations are taken on a rigid slab, so by the reduced mass the stretch of a bond to one of its N, other than H's, can be a quarter or more too low. The film is taken to be this form of the crystal, though it may grow in another, or be amorphous.", "method": "Plane-wave PAW DFT in our DFT code. rev-vdW-DF2 made the structures and vibrations, from starts that learned potentials proposed, and r²SCAN+rVV10, optB88-vdW and RPBE are single points on those structures. optB88-vdW is close kin to rev-vdW-DF2, so their agreement shows little, and RPBE has no dispersion, so it binds large fragments too weakly. A star marks what is adsorbed. Each fragment is alone in its cell on a clean face, where a film that grows is crowded and rough. Energies are electronic, with no zero-point energy unless they say so. The slab is Mo108N54, with its lowest 108 atoms held, in a cell of 1.62 nm² by 30 Å, with a dipole correction. Its k-mesh is 2×2 shifted for structures and 2×2 shifted for energies, which are extrapolated from a Gaussian smearing of 0.2 eV. Each energy had a search for lower electronic states. rev-vdW-DF2's also tested for a magnet, and the other methods have spin only where it found one. Wavenumbers are with the slab held still, so by the reduced mass the stretch of a bond to one of its atoms is too low, by up to about half where that atom is much the lighter. Reactants and products are each at their lowest found, and apart, from runs that aren't among those timed here. For a metal complex that any cycle doses, a whole silane, H2, O2, O3 and N2O, that is only among the forms in which it lands from the gas. Free molecules and solids were relaxed in rev-vdW-DF2 too, in cells and meshes of their own, and each method has one cutoff for them and the slab. Atoms count as bonded within 1.22 times the sum of their covalent radii plus 0.1 Å, and hollows of different stacking aren't told apart.", "search": "The learned potential PET-MAD began 18 scans and 40 guesses with the bonds half made, and refined the lowest, which it also tried at 24 other places. Another learned potential climbed from 32 copies of the lowest tops. DFT tried 1 of the lowest paths, and a lower one may exist. Moves between sites and conformers are taken to be faster than the step. One calculator jumped between all these structures, which is the likely cause of any warning on its trajectory's energy.", "known_errors": ["Against 15 barriers of small molecules on Ru, Rh, Ir and NiAl, derived from measurements (three are those of functionals that match molecular beams, one of them RPBE), the mean absolute error was 0.41 eV (46% of the mean size) in rev-vdW-DF2, 0.50 (55%) in r²SCAN+rVV10, 0.35 (39%) in optB88-vdW and 0.16 (18%) in RPBE. On average rev-vdW-DF2 put the 7 from the gas 0.56 eV (77%) too low, the 5 splittings on the surface 0.29 eV (31%) too low and the 3 recombinations 0.28 eV (22%) too high. In rev-vdW-DF2, 29 differences between them of over 0.2 eV (0.87 on average) were 58% off, and 86% had the right sign. So rev-vdW-DF2 missed our pass mark (0.2 eV and 25%, with differences under 50% off and 85% right in sign). RPBE met it. Trends between faces are barely tested. No measured case had a halogen, a precursor or a large ligand, or was on Mo or a silicide.", "In all 26 whole reactions that were checked against tabulated enthalpies (of metal halides, carbonyls and RuO₄), all four methods put the way from the gaseous precursor to the film too far uphill, by a mean 1.6 to 1.9 eV a molecule (47% to 57% of the mean size). Their spread doesn't show this error, and how it's shared among the steps is unknown.", "A random 162 steps were searched again on PET-MAD alone, about three times as hard and from another seed. In rev-vdW-DF2 its top was over 0.1 eV lower (about 14% of a typical barrier) in 24, and that much higher in 11. Only 10 of the lower ones were converged saddles that lead to the products, and those were at most 0.5 eV lower.", "As a test of the program alone, VASP made r²SCAN+rVV10 single points on the same structures for 1099 steps of smaller fragments without spin. Its barriers differed from our DFT code's by a mean 0.004 eV (0.6% of their mean size), and by at most 0.03."], "outcome": "The top is a saddle that was converged on DFT's forces, with a negative curvature along its mode. DFT relaxations from its two sides gave the structures before and after it. Those could stop at 0.05 eV/Å, so either may be a shelf and no true minimum.", "top_above_the_reactants_eV": {"rev-vdW-DF2": 0.48, "r²SCAN+rVV10": 0.53, "optB88-vdW": 0.55, "RPBE": 0.65, "range": "0.17 eV, 31% of their mean size (0.07 eV without RPBE)"}, "top_above_the_free_molecule_eV": {"rev-vdW-DF2": -3.41, "r²SCAN+rVV10": -3.72, "optB88-vdW": -3.27, "RPBE": -0.67, "range": "3.05 eV, 110% of their mean size (0.45 eV without RPBE)", "signs": "agree"}, "reaction_energy_eV": {"rev-vdW-DF2": -0.25, "r²SCAN+rVV10": -0.24, "optB88-vdW": -0.23, "RPBE": -0.18, "range": "0.07 eV, 31% of their mean size (0.02 eV without RPBE)", "signs": "agree"}, "rates": {"about": "By transition-state theory, at kT/h over the highest in free energy of the top and the two sides, with no tunnelling, diffusion or count of equivalent paths. Where two fragments meet, a constant is per site, and is to be multiplied by both coverages. The adsorbate's atoms vibrate harmonically on a rigid slab, with imaginary modes and those under 50 cm⁻¹ raised to that, which understates the entropy of what is loosely bound.", "°C": [200, 300, 400], "forward": {"rev-vdW-DF2_zero_point_change_to_the_top_eV": -0.15, "rev-vdW-DF2_prefactor_over_the_top_at_300_°C_per_s": "2.0e+12", "log10_rate_constant_per_s": {"rev-vdW-DF2": [8.7, 9.4, 9.9], "r²SCAN+rVV10": [8.2, 9.0, 9.5], "optB88-vdW": [8.0, 8.8, 9.3], "RPBE": [7.0, 7.9, 8.6], "range": [1.7, 1.5, 1.3], "range_without_RPBE": [0.7, 0.6, 0.6]}}, "backward": {"rev-vdW-DF2_zero_point_change_to_the_top_eV": 0.0, "rev-vdW-DF2_prefactor_over_the_top_at_300_°C_per_s": "1.2e+12", "log10_rate_constant_per_s": {"rev-vdW-DF2": [4.3, 5.6, 6.6], "r²SCAN+rVV10": [3.9, 5.3, 6.3], "optB88-vdW": [3.8, 5.3, 6.3], "RPBE": [3.3, 4.8, 5.9], "range": [1.0, 0.8, 0.7], "range_without_RPBE": [0.5, 0.3, 0.3]}}, "from_the_gas": {"about": "Of an ideal gas that is trapped at every collision, and then either leaves or takes this step, on 15 sites a nm².", "collisions_per_site_and_s_at_10_Pa": [5300.0, 4900.0, 4500.0], "log10_chance_per_collision": {"rev-vdW-DF2": [0.0, 0.0, 0.0], "r²SCAN+rVV10": [0.0, 0.0, 0.0], "optB88-vdW": [0.0, 0.0, 0.0], "RPBE": [0.0, 0.0, -0.1], "range": [0.0, 0.0, 0.1], "range_without_RPBE": [0.0, 0.0, 0.0]}}}, "in_rev-vdW-DF2": {"apart": {"MoH2Cp2*": "Mo to 4 Mo; C to 1 Mo (×2); C to 2 Mo (×2); H to 1 Mo (×2)", "MoH2(cyclo[CCHCHCHCH])(Cp)*": "Mo to 4 Mo; C to 1 Mo (×2); C to 2 Mo (×2); H to 1 Mo (×2)", "H*": "H to 4 Mo"}, "along_the_path": {"before": {"eV_against_the_top_on_the_structures_mesh": -0.49, "parting_C12–H13_Å": 1.1, "bonded": "Mo to 4 Mo; C to 1 Mo (×2); C to 2 Mo (×2); H to 1 Mo (×3)"}, "top": {"eV_against_the_top_on_the_structures_mesh": 0.0, "parting_C12–H13_Å": 1.53, "bonded": "Mo to 4 Mo; C to 1 Mo (×3); C to 2 Mo (×2); H to 1 Mo (×3)"}, "after": {"eV_against_the_top_on_the_structures_mesh": -0.67, "parting_C12–H13_Å": 2.88, "bonded": "Mo to 4 Mo; C to 1 Mo (×3); C to 2 Mo (×2); H to 3 Mo; H to 1 Mo (×2)"}}, "at_the_top": {"bonds_to_the_slab_Å": {"Mo1–Mo(s)": [2.82, 2.85, 2.9, 2.95], "C4–Mo(s)": [2.3], "C6–Mo(s)": [2.35, 2.35], "C8–Mo(s)": [2.37, 2.4], "C10–Mo(s)": [2.42], "C12–Mo(s)": [2.18], "H13–Mo(s)": [1.85], "H22–Mo(s)": [1.9], "H23–Mo(s)": [1.92]}, "own_bonds_Å": {"Mo1–C4": 2.47, "C2–C4": 1.45, "Mo1–H5": 2.08, "C4–C6": 1.51, "C6–C8": 1.49, "C2–C10": 1.39, "C8–C10": 1.47, "Mo1–C12": 2.23, "Mo1–C14": 2.29, "C12–C14": 1.44, "Mo1–C16": 2.33, "C14–C16": 1.43, "Mo1–C18": 2.34, "C16–C18": 1.43, "Mo1–C20": 2.3, "C12–C20": 1.44, "C18–C20": 1.43, "Mo1–H22": 1.84, "Mo1–H23": 1.83}, "bader_charge_e": -1.44, "bader_charges_e": {"Mo1": 0.97, "C2": -0.01, "C4": -0.28, "C6": -0.29, "C8": -0.26, "C10": -0.17, "C12": -0.35, "C14": -0.11, "C16": -0.13, "C18": -0.13, "C20": -0.11}, "work_function_eV": {"clean": 4.16, "with_it": 3.62}, "d_band_centre_of_the_bonded_atoms_when_clean_eV": -0.32, "largest_move_of_a_slab_atom_Å": 0.2, "wavenumbers_cm-1": "1035i 83 103 145 154 168 176 187 229 243 249 281 316 324 334 448 516 539 562 603 647 686 706 734 741 783 789 802 804 822 832 837 865 868 872 904 941 963 995 999 1015 1017 1045 1058 1100 1147 1170 1181 1183 1237 1245 1280 1292 1323 1332 1369 1388 1408 1422 1437 2579 2615 2663 3103 3121 3128 3140 3151 3153", "structure_Å": "Mo1 0.00 0.00 1.78; C2 -2.94 1.48 2.54; H3 -2.31 2.21 3.06; C4 -2.45 0.21 2.06; H5 -1.79 -0.41 2.76; C6 -3.65 -0.51 1.49; H7 -3.82 -1.55 1.90; C8 -4.77 0.47 1.54; H9 -5.80 0.12 1.84; C10 -4.28 1.67 2.22; H11 -4.90 2.48 2.59; C12 2.21 -0.06 2.02; H13 3.47 -0.29 1.18; C14 1.70 -1.20 2.74; H15 1.85 -2.23 2.46; C16 0.87 -0.74 3.81; H17 0.32 -1.37 4.51; C18 0.91 0.69 3.81; H19 0.40 1.34 4.52; C20 1.77 1.10 2.75; H21 1.98 2.13 2.47; H22 -0.33 1.81 1.64; H23 -0.44 -1.77 1.64; Mo(s) 2.23 0.00 -0.16; Mo(s) -2.11 0.04 -0.21; Mo(s) 0.03 -2.01 -0.21; Mo(s) 0.05 2.05 -0.21; Mo(s) -4.20 -2.01 -0.24; Mo(s) -6.26 0.03 -0.29; Mo(s) -4.32 2.05 -0.17"}}, "notes": ["Whatever has over nine atoms other than H is in a wider cell than the rest. Each energy is taken against its own cell's clean slab."], "doubts": ["Some of these results are doubtful; see the notes after them."], "notes_on_the_results": {"doubts": ["MoH2Cp2* has a ring that lies on the slab, and holds its Mo by only one carbon, so it's well on the way to splitting.", "MoH2(cyclo[CCHCHCHCH])(Cp)* has a ring that lies on the slab, and holds its Mo by only one carbon, so it's well on the way to splitting.", "On PET-MAD the molecule broke as it landed in 15 of 112 tries, so it probably also has a faster way to split than this one."]}, "run_times": ["a search for a fragment's poses with the learned potential PET-MAD (185 atoms): 2,723 s on 16 vCPUs (AMD EPYC).", "a search for a step's saddles with the learned potential PET-MAD (185 atoms): 2,277 s on 16 vCPUs (AMD EPYC).", "rev-vdW-DF2 search for a saddle and its ends in our DFT code, with the learned potential PET-MAD choosing the steps (185 atoms): 1,873 s on 16 vCPUs (AMD EPYC).", "rev-vdW-DF2 relaxation of a slab in our DFT code (162 atoms): 446 s on 16 vCPUs (Intel Xeon).", "rev-vdW-DF2 single point on a slab in our DFT code, with a search for lower electronic states, 3 runs (162 to 185 atoms): 199 to 1,692 s each on 16 vCPUs (AMD EPYC, Intel Xeon).", "r²SCAN+rVV10 single point on a slab in our DFT code, with a search for lower electronic states, 2 runs (162 to 185 atoms): 519 to 928 s each on 16 vCPUs (Intel Xeon).", "optB88-vdW single point on a slab in our DFT code, with a search for lower electronic states, 2 runs (162 to 185 atoms): 121 to 240 s each on 16 vCPUs (AMD EPYC, Intel Xeon).", "RPBE single point on a slab in our DFT code, with a search for lower electronic states, 2 runs (162 to 185 atoms): 101 to 118 s each on 16 vCPUs (AMD EPYC, Intel Xeon).", "searches for saddles and their ends with a learned potential, and not DFT (185 atoms): 28 s on one shared H100.", "rev-vdW-DF2 force constants of an adsorbate by finite differences in our DFT code, 4 runs (185 atoms): 1,869 to 5,621 s each on 16 vCPUs (AMD EPYC, Intel Xeon)."]}